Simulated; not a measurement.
{"fragment": "IrCl3", "formula": "IrCl3", "covered_by": "C2H5*, 5 in the cell, or 4.8 a nm²", "face": "Ir(111)", "about": "Part of a network of reactions for the thermal atomic layer deposition of Ir on itself. The slab was cut from the crystal at rev-vdW-DF2's lattice (a = 3.859 Å), and is 11.1 Å thick, with its lowest 67% of atoms held. In rev-vdW-DF2's tests of this slab with Cl, CO and an adatom, a finer k-mesh than the energies' moved an energy of adsorption by up to 0.02 eV (1.0%), a wider cell (where the site was the same) by 0.05 eV (2.3%), and more held layers by 0.06 eV (2.9%), where the percentages are of those energies' mean size.", "method": "Plane-wave PAW DFT in our DFT code. rev-vdW-DF2 made the structures and vibrations, from starts that learned potentials proposed, and r²SCAN+rVV10, optB88-vdW and RPBE are single points on those structures. optB88-vdW is close kin to rev-vdW-DF2, so their agreement shows little. RPBE has no dispersion, so it binds large fragments too weakly, to the slab and to each other. A star marks what is adsorbed. Energies are electronic, with no zero-point energy unless they say so. PET-MAD ran with D3 dispersion. The slab is Ir96, with its lowest 64 atoms held, in a cell of 1.03 nm² by 30 Å, with a dipole correction. Its k-mesh is 2×2 shifted for structures and 3×3 shifted for energies, which are extrapolated from a Gaussian smearing of 0.2 eV. Each energy had a search for lower electronic states. rev-vdW-DF2's also tested for a magnet, and the other methods have spin only where it found one. In a bond or a structure the slab's atoms are marked (s) and the layer's (l), and z is from the slab's highest atom under the layer alone. Atoms count as bonded within 1.22 times the sum of their covalent radii plus 0.1 Å, and hollows of different stacking aren't told apart. Wavenumbers are with the slab held still, so by the reduced mass the stretch of a bond to one of its atoms is too low, by up to about half where that atom is much the lighter. The layer is held still too, so the stretch of a heavy atom's bond to one of its light atoms can be several times too low. The layer's copies are spectators, and whatever the equation names is added to them. Every structure has that same count, which stay whole on the slab but are arranged anew, and its energy is taken against the layer alone, as its own search arranged it, which needn't be the lowest way. What is added can squeeze the spectators into the rest of a small cell, which can cost more than on a wide face at this coverage. Only a metal atom that is added, bare or in a complex, may bond to spectators, and not if one of its ligands is their like. Any other bond to one counts as another species, and so as another step. Whether such a layer would form, or last at a process's temperature, isn't tested here.", "the_layer_alone_in_rev-vdW-DF2": {"copies_by_their_bonds": {"C to 1 Ir": 5}}, "known_errors": ["Against 9 binding energies of H, O and small molecules on Ru, Rh and Ir, derived from measurements, the mean absolute error was 0.33 eV (29% of the mean size) in rev-vdW-DF2, 0.49 (43%) in r²SCAN+rVV10, 0.33 (29%) in optB88-vdW and 0.29 (25%) in RPBE. In rev-vdW-DF2, all of them were too strong. RPBE's error is mostly that of NH₃ and two alkanes, which it binds too weakly or not at all. In rev-vdW-DF2, 7 differences between them of over 0.2 eV (0.61 on average) were 25% off, and 100% had the right sign. So rev-vdW-DF2 missed our pass mark (0.2 eV and 25%, with differences under 50% off and 85% right in sign). Trends between faces are barely tested. No measured case had a halogen, a precursor or a large ligand, or was on Mo or a compound.", "In all 26 whole reactions that were checked against tabulated enthalpies (of metal halides, carbonyls and RuO₄), all four methods put the way from the gaseous precursor to the film too far uphill, by a mean 1.6 to 1.9 eV a molecule (47% to 57% of the mean size). Their spread doesn't show this error, and how it's shared among the steps is unknown.", "That check is of clean faces. Among spectators only two values were checked, water's binding among O on Ru and CO's barrier to burning among O on Rh (with 0.44 of a layer, against the measured 0.5), and the mean absolute error was 0.18 eV (20% of the mean size) in rev-vdW-DF2, 0.33 (37%) in r²SCAN+rVV10, 0.18 (21%) in optB88-vdW and 0.27 (30%) in RPBE. These are too few for a pass.", "A lower arrangement may exist. A fragment that is no step's reactant has seldom had such a start.", "Of 161 random states and tops on covered faces, a search twice as long from another seed found one lower by over 0.1 eV for 29 (18%), by 1.12 eV at most, and only a higher one for 25. It found one for 1 of the 2 that had none.", "In 14 random cases with no spin in the narrower cells, VASP's r²SCAN+rVV10 gave the saddles' heights over their two ends within 0.008 eV of this program's on average (1.0% of their mean size), and 0.04 eV at worst."], "search": "The learned potential PET-MAD relaxed 56 starts, and then 32 changes to the lowest. The starts brought the free molecule down onto the layer or into a hole in it, or took its poses from the clean face, so a lower form may lie behind a barrier. Some were set aside, as it broke up (4 starts); a spectator broke up (3 starts); a spectator rose out of contact with the slab (1 start). Another learned potential relaxed the lowest again. DFT relaxed 5 of the proposed structures.", "reaction": "IrCl3(g) → IrCl3*", "its_energy_eV": {"covered": {"rev-vdW-DF2": -3.68, "r²SCAN+rVV10": -4.07, "optB88-vdW": -3.52, "RPBE": -1.27, "range": "2.80 eV, 89% of their mean size (0.55 eV without RPBE)", "signs": "agree"}, "clean": {"rev-vdW-DF2": -4.65, "r²SCAN+rVV10": -4.99, "optB88-vdW": -4.57, "RPBE": -3.06}}, "rise_from_the_clean_face_eV": {"rev-vdW-DF2": 0.98, "r²SCAN+rVV10": 0.92, "optB88-vdW": 1.05, "RPBE": 1.79, "range": "0.87 eV, 73% of their mean size (0.13 eV without RPBE)", "signs": "agree"}, "entrance": "PET-MAD pressed the molecule through the layer onto the slab and lifted it off in several ways, and DFT relaxed only the highest point of the lowest one or two, with the height of its centre held and springs that keep its bonds from stretching far, which can raise it. A point whose layer then moved by over 0.8 Å is passed over, so the easiest way in may be lower. It lay 5.1 Å from the slab, and at -0.28 eV against the free molecule in rev-vdW-DF2. So no clear barrier over the gas was seen, but the potential may hide one further in. The layer moved by up to 0.3 Å in that relaxation, so a point further in may lie higher.", "in_rev-vdW-DF2": {"bonded": "Ir to 3 Ir; Cl to 1 Ir (×2)", "bonded_on_the_clean_face": "Ir to 2 Ir; Cl to 1 Ir (×2)", "bonds_to_the_slab_Å": {"Ir1–Ir(s)": [2.59, 2.6, 2.88], "Cl2–Ir(s)": [2.37], "Cl3–Ir(s)": [2.41]}, "own_bonds_Å": {"Ir1–Cl2": 2.31, "Ir1–Cl3": 2.32, "Ir1–Cl4": 2.3}, "bader_charge_e": -0.62, "bader_charges_e": {"Ir1": 0.48, "Cl2": -0.32, "Cl3": -0.35, "Cl4": -0.42}, "work_function_eV": {"the_layer_alone": 4.57, "with_it": 5.11}, "wavenumbers_cm-1": "54 67 95 97 120 129 136 223 269 304 315 344", "to_the_nearest_spectators_Å": ["Cl2–H(l) 2.44", "Cl2–H(l) 2.58", "Ir1–H(l) 2.87"], "structure_Å": "Ir1 0.00 0.00 2.02; Cl2 -1.99 1.15 2.18; Cl3 1.94 -1.23 2.31; Cl4 -0.09 0.09 4.32; Ir(s) -1.06 -1.00 -0.13; Ir(s) 1.71 -0.98 -0.07; Ir(s) 0.34 1.41 -0.13; Ir(s) -2.41 1.40 -0.14; H(l) -4.32 1.86 2.42; H(l) -3.17 3.03 3.50; H(l) -0.52 -2.73 2.77"}, "doubts": ["Some of these results are doubtful; see the notes after them."], "notes_on_the_results": {"doubts": ["On PET-MAD 82 of 112 starts of IrCl3* on the clean face broke up, so it may split as it lands. Its state is only the lowest that stayed whole."]}, "run_times": ["a search for a fragment's layers with the learned potential PET-MAD (173 atoms): 4,921 s on 16 vCPUs (AMD EPYC).", "anneals by molecular dynamics, and relaxations with a learned potential, and not DFT (131 atoms): 108 s on one shared H100.", "relaxations with a learned potential, and not DFT, 2 runs (131 to 135 atoms): 2 s each on one shared H100.", "rev-vdW-DF2 relaxation of a slab in our DFT code, 9 runs (131 to 135 atoms): 89 to 725 s each on 16 vCPUs (AMD EPYC, Intel Xeon).", "rev-vdW-DF2 single point on a slab in our DFT code, with a search for lower electronic states, 7 runs (131 to 135 atoms): 96 to 1,113 s each on 16 vCPUs (AMD EPYC, Intel Xeon).", "a search for a fragment's poses with the learned potential PET-MAD (100 atoms): 907 s on 16 vCPUs (AMD EPYC).", "a search for a fragment's poses among spectators with the learned potential PET-MAD (135 atoms): 1,174 s on 16 vCPUs (AMD EPYC).", "r²SCAN+rVV10 single point on a slab in our DFT code, with a search for lower electronic states, 3 runs (131 to 135 atoms): 435 to 881 s each on 16 vCPUs (Intel Xeon).", "optB88-vdW single point on a slab in our DFT code, with a search for lower electronic states, 3 runs (131 to 135 atoms): 98 to 170 s each on 16 vCPUs (AMD EPYC, Intel Xeon).", "RPBE single point on a slab in our DFT code, with a search for lower electronic states, 3 runs (131 to 135 atoms): 78 to 224 s each on 16 vCPUs (AMD EPYC, Intel Xeon).", "rev-vdW-DF2 force constants of an adsorbate by finite differences in our DFT code (135 atoms): 880 s on 16 vCPUs (Intel Xeon).", "rev-vdW-DF2 relaxation with a molecule's height held in our DFT code, with the learned potential PET-MAD choosing the steps, 2 runs (135 atoms): 393 to 765 s each on 16 vCPUs (AMD EPYC).", "rev-vdW-DF2 single point on a slab in our DFT code, with a search for lower electronic states (135 atoms): 608 s on 32 vCPUs (Intel Xeon).", "r²SCAN+rVV10 single point on a slab in our DFT code, with a search for lower electronic states (135 atoms): 1,635 s on 32 vCPUs (AMD EPYC).", "optB88-vdW single point on a slab in our DFT code, with a search for lower electronic states (135 atoms): 368 s on 32 vCPUs (AMD EPYC).", "RPBE single point on a slab in our DFT code, with a search for lower electronic states (135 atoms): 687 s on 32 vCPUs (Intel Xeon)."]}